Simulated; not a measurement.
{"formula": "La2MnIr3Si4", "space_group": "P-4m2", "property": "relaxed structure and formation energy", "method": {"name": "r²SCAN", "program": "dft", "known_error": "On magnetic metals in our tests, it missed measured formation enthalpies by 0.08 eV per atom and volumes by 2% on average. Its competing phases and elements may have used any of our builds. Put on one zero, their energies agreed within 0.13 meV per atom in nine of ten, but about one magnetic run in fifty ended in another state."}, "notes": ["A learned potential took the relaxation's first steps, and DFT finished it. No distortion of lower symmetry was looked for, except any that an order of spins or orbitals brings, so the crystal may be unstable against one.", "The values with spin–orbit coupling rest on a further run, with no atom moved and the spins started along c. All the others leave it out.", "The hull is built from a list of measured and predicted phases of these elements, in the same method. Most of those were relaxed by a learned potential and then loosely by DFT, which in a few left the potential's cell as it was.", "In our tests the cohesive energies of 22 transition metals missed by 0.4 eV per atom on average, and a compound carries its elements' errors in proportion.", "The states at the Fermi level are averaged over about 0.1 eV.", "A label such as Ir1 counts that element's sites, in the structure's order.", "The formation energy is relative to double hcp La, antiferromagnetic δ-Mn (lower in r²SCAN than its usual form), fcc Ir and diamond Si.", "Our list of phases has no other structure of this formula, so none was compared.", "r²SCAN can give a metal moments that are too large, or that the real one lacks, and can choose the wrong order."], "structure": {"cell": {"a": 4.193, "c": 10.144}, "sites": [["La", "2g", 0, 0.5, 0.256], ["Mn", "1a", 0, 0, 0], ["Ir", "1b", 0.5, 0.5, 0], ["Ir", "2g", 0, 0.5, 0.622], ["Si", "1c", 0.5, 0.5, 0.5], ["Si", "1d", 0, 0, 0.5], ["Si", "2g", 0, 0.5, 0.8657]], "relaxed_in": "r²SCAN", "before_relaxation": {"source": "a calculated one from the Alexandria database", "space_group": "P-4m2", "cell": {"a": 4.2, "c": 10.101}, "sites": [["La", "2g", 0, 0.5, 0.2545], ["Mn", "1a", 0, 0, 0], ["Ir", "1b", 0.5, 0.5, 0], ["Ir", "2g", 0, 0.5, 0.624], ["Si", "1c", 0.5, 0.5, 0.5], ["Si", "1d", 0, 0, 0.5], ["Si", "2g", 0, 0.5, 0.8706]]}}, "values": {"formation_energy_eV_per_atom": -0.962, "energy_above_hull_meV_per_atom": 50, "cohesive_energy_eV_per_atom": 6.07, "band_gap_eV": 0.0, "states_at_fermi_level_per_eV_per_atom": 0.56, "unenhanced_sommerfeld_coefficient_mJ_per_K2_per_mol_of_atoms": 1.32, "density_g_per_cm3": 9.51, "volume_Å3_per_atom": 17.84, "magnetic_order": "antiferromagnetic", "kind_of_order_is_decided_in_this_method": true, "net_moment_μB_per_formula_unit": 0.0, "formation_energy_with_spin_orbit_eV_per_atom": -0.959, "band_gap_with_spin_orbit_eV": 0.0, "states_at_fermi_level_with_spin_orbit_per_eV_per_atom": 0.54, "dimensions_of_bonding": 3, "is_polar": false, "nearest_neighbours_Å": {"Ir–Si": 2.43, "Mn–Si": 2.5, "La–Si": 3.21}, "neighbours": {"La": "8 Si (4 at 3.21 and 4 at 3.24 Å), 6 Ir (4 at 3.21 and 2 at 3.34 Å) and 2 Mn at 3.34 Å", "Mn": "4 Si at 2.50 Å, 4 Ir at 2.97 Å and 4 La at 3.34 Å", "Ir1": "4 Si at 2.50 Å, 4 Mn at 2.97 Å and 4 La at 3.34 Å", "Ir2": "5 Si (4 at 2.43 and 1 at 2.47 Å) and 4 La at 3.21 Å", "Si1 and Si2": "4 Ir at 2.43 Å, 4 Si at 2.97 Å and 4 La at 3.24 Å", "Si3": "3 Ir (1 at 2.47 and 2 at 2.50 Å), 2 Mn at 2.50 Å and 4 La at 3.21 Å"}, "shortest_distances_of_other_pairs_Å": {"Ir–Ir": 3.86}, "lowest_mixture_of_other_formulas": [{"formula": "LaIr2Si2", "space_group": "I4/mmm", "share_of_atoms": 0.5, "formation_energy_eV_per_atom": -1.125, "structure_is_from": "the Materials Project"}, {"formula": "LaMnIrSi2", "space_group": "I-4m2", "share_of_atoms": 0.5, "formation_energy_eV_per_atom": -0.898, "structure_is_from": "OQMD"}], "energy_above_that_mixture_meV_per_atom": 50}, "run_times": {"relaxation_and_ground_state": ["The learned potential PET-OMat, first guess at the structure, which DFT may not use (10 atoms): 10 s on 4 vCPUs (AMD EPYC).", "r²SCAN single point, 4 runs (10 atoms, spin-polarised): from 13 s (64 k-points) to 44 s (486 k-points) on 4 vCPUs (AMD EPYC), summing to 1.8 min.", "r²SCAN single point, 8 runs (spin-polarised): from 15 s (20 atoms, 128 k-points, light settings) to 86 s (40 atoms, 98 k-points, light settings) on 16 vCPUs (AMD EPYC), summing to 4.1 min.", "r²SCAN relaxation, 2 runs (spin-polarised): 20 s (10 atoms, 256 k-points, 5 steps) and 38 s (20 atoms, 135 k-points, 4 steps) on 16 vCPUs (AMD EPYC).", "r²SCAN single point with band energies (20 atoms, 280 k-points, bands at 113 k-points, spin-polarised): 72 s on 16 vCPUs (AMD EPYC).", "r²SCAN single point with density of states (20 atoms, 60 k-points, 480-point k-mesh for the density of states, spin-polarised): 46 s on 16 vCPUs (AMD EPYC).", "r²SCAN+SOC single point with density of states (20 atoms, 60 k-points, 480-point k-mesh for the density of states): 85 s on 16 vCPUs (AMD EPYC).", "Together these used 2.4 vCPU-hours."]}}